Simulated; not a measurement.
{"formula": "SrRuO3", "space_group": "Pnma", "property": "surface energy and work function", "of": {"face": "(0 0 1)", "termination": "2 O, with O at 0.92 Å beneath it as cut"}, "method": {"name": "r²SCAN on a slab", "program": "dft", "known_error": "In our r²SCAN tests on four faces of Fe and Ni, work functions were 0.25 to 1.0 eV too low, and Fe's mean surface energy matched measurement; other magnets' are untested."}, "notes": ["The slab was started in the crystal's magnetic order, and no other was tried at the face.", "The surface stress is rough: in our test on one face of a metal, it went from 0.8 to 1.9 N/m with the mesh and the thickness.", "The moments are sizes, for each element's outermost atoms, however deep those lie. Each is within a sphere whose radius is about 0.4 of its atom's shortest bond, so a change in that bond at the face changes the value by that alone.", "The cut breaks 18.4 Sr–O (2.50 to 3.09 Å) and 9.2 Ru–O (1.99 Å) bonds per nm², besides 9.2 Sr–O (3.18 Å) contacts, for the two new faces together.", "The slab is bare and stoichiometric. A learned potential (PET-OMat) chose its cut and starting positions, from which r²SCAN relaxed it. A reconstruction may have been missed, and no other thickness was tried.", "The remaining notes are on the crystal's structure and ground state.", "Without a U, r²SCAN can turn an insulating oxide or halide with moments into a metal.", "r²SCAN can give a metal moments that are too large, or that the real one lacks, and can choose the wrong order."], "caution": "The crystal's structure or ground state is in some doubt; see the notes after the results.", "structure": {"cell": {"a": 5.543, "b": 7.848, "c": 5.579}, "sites": [["Sr", "4c", 0.0227, 0.25, 0.4968], ["Ru", "4a", 0, 0, 0], ["O", "4c", 0.4957, 0.25, 0.556], ["O", "8d", 0.2206, 0.5291, 0.7208]], "relaxed_in": "r²SCAN", "starting_structure": "a calculated one from the Materials Project", "slab": {"atoms": 40, "thickness_A": 11.2, "surface_cell": {"a": 5.54, "b": 7.85, "gamma": 90.0}}}, "values": {"surface_energy_J_per_m2": 1.35, "work_function_eV": 4.33, "tensile_surface_stress_averaged_over_directions_N_per_m": -0.1, "outer_atoms_move_out_from_slab_middle_A": {"O": -0.19}, "moment_within_spheres_of_topmost_atoms_μB": {"Ru": 1.04}, "their_moment_within_spheres_in_the_crystal_μB": {"Ru": 1.13}}, "measured": ["Measured on SrRuO3 (Pnma): work function 4.95 eV.", "Measured on SrRuO3 (perovskite, Pnma): work function 5.2 eV."], "ground_state": {"method": "r²SCAN", "program": "dft", "energy_above_hull_meV_per_atom": 0, "magnetic_order": "ferromagnetic"}, "notes_on_the_results": {"notes": ["The remaining notes are on the crystal's structure and ground state.", "The ground state leaves out spin–orbit coupling, which is strong on Ru, and can change or remove the moments, and with them the order and any gap."]}, "run_times": {"this_property": ["The learned potential PET-OMat, first guess at the structure, which DFT may not use (20 atoms): 11 s on 4 vCPUs (AMD EPYC).", "The learned potential PET-OMat, screening and relaxations of candidate slabs, 4 runs (at most 96 atoms): from 48 s (1 face) to 6.1 min (12 faces) on 16 vCPUs (AMD EPYC), summing to 10 min.", "r²SCAN relaxation in a fixed cell, 3 runs (40 atoms, spin-polarised, cell with vacuum): from 19 min (49 k-points, 7 steps) to 24 min (35 k-points, 8 steps) on 16 vCPUs, summing to 65 min.", "r²SCAN single point, 6 runs (spin-polarised): from 56 s (20 atoms, 900 k-points) to 6.3 min (40 atoms, 100 k-points, cell with vacuum) on 16 vCPUs, summing to 20 min.", "Together these used 25 vCPU-hours.", "These runs were for 3 cuts of its faces together."]}}